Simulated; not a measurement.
{"formula": "K3Ce2PaTe6", "space_group": "C2/m", "property": "relaxed structure and formation energy", "method": {"name": "r²SCAN+rVV10", "program": "dft", "known_error": "On compounds of Pa to Cm in our tests, with or without rVV10, it missed over 50 measured formation enthalpies by 0.07 to 0.08 eV per atom and 147 volumes by 2.2% on average. Its competing phases and elements may have used any of our builds. Put on one zero, their energies agreed within 0.13 meV per atom in nine of ten, but about one magnetic run in fifty ended in another state."}, "notes": ["A learned potential took the relaxation's first steps, and DFT finished it. No distortion of lower symmetry was looked for, except any that an order of spins or orbitals brings, so the crystal may be unstable against one.", "The values with spin–orbit coupling rest on a further run, with no atom moved and the spins started along c. All the others leave it out. With Pa to Cm we haven't tested the coupling's effect on the formation energy against measurement, and it can differ much between functionals and between programs.", "The hull is built from a list of measured and predicted phases of these elements, in the same method. Most of those were relaxed by a learned potential and then loosely by DFT, which in a few left the potential's cell as it was.", "In our tests the cohesive energies of Th to Cm missed by up to 1 eV per atom.", "The states at the Fermi level are averaged over about 0.1 eV.", "A label such as K1 counts that element's sites, in the structure's order.", "The formation energy is relative to bcc K, fcc Ce, tetragonal Pa and trigonal Te.", "Our list of phases has no other structure of this formula, so none was compared.", "Few compounds of Pa have been made, so a missing competing phase is likelier than usual.", "r²SCAN leaves the 4f electron of trivalent Ce at the Fermi level, which can make an insulator a metal. A partly filled 4f shell has several states in r²SCAN, and a calculation can end in one that is up to 0.1 eV per atom above the lowest.", "A partly filled 5f shell has several states in r²SCAN, and a calculation can end in one that is up to 0.1 eV per atom above the lowest, with another gap and another ranking of the magnetic orders. In our tests, r²SCAN's volumes for metals with moments on uranium, plutonium or americium ran from 6% too small to 15% too large.", "Protactinium has no stable isotope, so this crystal is radioactive.", "DFT can miss strong correlation in the 5f bands of protactinium, so the real states at the Fermi level may be quite different.", "r²SCAN+rVV10 can give a metal moments that are too large, or that the real one lacks, and can choose the wrong order.", "The moment on Ce is the spin alone, without the orbital moment, which opposes the spin and is usually larger."], "caution": "Some of these results are doubtful; see the notes after them.", "values": {"formation_energy_eV_per_atom": -1.486, "energy_above_hull_meV_per_atom": 13, "cohesive_energy_eV_per_atom": 4.26, "band_gap_eV": 0.0, "states_at_fermi_level_per_eV_per_atom": 0.64, "unenhanced_sommerfeld_coefficient_mJ_per_K2_per_mol_of_atoms": 1.5, "density_g_per_cm3": 5.16, "volume_Å3_per_atom": 37.35, "magnetic_order": "ferromagnetic", "kind_of_order_is_decided_in_this_method": false, "net_moment_μB_per_formula_unit": 4.0, "formation_energy_with_spin_orbit_eV_per_atom": -1.475, "band_gap_with_spin_orbit_eV": 0.0, "states_at_fermi_level_with_spin_orbit_per_eV_per_atom": 0.71, "dimensions_of_bonding": 3, "is_polar": false, "nearest_neighbours_Å": {"Pa–Te": 3.16, "Ce–Te": 3.22, "K–Te": 3.49}, "neighbours": {"K1": "6 Te (4 at 3.49 and 2 at 3.54 Å) [KTe₆ octahedron, angles 81 to 99°]", "K2": "6 Te (2 at 3.49, 2 at 3.50 and 2 at 3.52 Å) [KTe₆ octahedron, angles 81 to 98°]", "Ce": "6 Te (4 at 3.22 and 2 at 3.23 Å) [CeTe₆ octahedron, angles 86 to 93°]", "Pa": "6 Te at 3.16 Å [PaTe₆ octahedron]", "Te1": "1 Pa at 3.16 Å, 2 Ce at 3.22 Å and 3 K (2 at 3.50 and 1 at 3.54 Å)", "Te2": "1 Pa at 3.16 Å, 2 Ce at 3.22 and 3.23 Å and 3 K (2 at 3.49 and 1 at 3.52 Å)"}, "lowest_mixture_of_other_formulas": [{"formula": "KCeTe2", "space_group": "R-3m", "share_of_atoms": 0.667, "formation_energy_eV_per_atom": -1.666, "structure_is_by_analogy": true}, {"formula": "K2PaTe3", "space_group": "C2/m", "share_of_atoms": 0.25, "formation_energy_eV_per_atom": -1.274, "structure_is_by_analogy": true}, {"formula": "Pa7Te12", "space_group": "P-6", "share_of_atoms": 0.062, "formation_energy_eV_per_atom": -1.039, "structure_is_by_analogy": true}, {"formula": "Pa7Te", "space_group": "Fm-3m", "share_of_atoms": 0.022, "formation_energy_eV_per_atom": -0.245, "structure_is_from": "Alexandria"}], "energy_above_that_mixture_meV_per_atom": 13}, "structure": {"cell": {"a": 7.995, "b": 13.852, "c": 8.522, "beta": 108.21}, "sites": [["K", "2a", 0, 0, 0], ["K", "4g", 0, 0.3312, 0], ["Ce", "4h", 0, 0.1658, 0.5], ["Pa", "2d", 0, 0.5, 0.5], ["Te", "4i", 0.247, 0, 0.72], ["Te", "8j", 0.2363, 0.3362, 0.7188]], "relaxed_in": "r²SCAN+rVV10", "before_relaxation": {"source": "a calculated one from the Alexandria database", "space_group": "C2/m", "cell": {"a": 7.944, "b": 13.759, "c": 8.711, "beta": 107.71}, "sites": [["K", "2a", 0, 0, 0], ["K", "4g", 0, 0.3309, 0], ["Ce", "4h", 0, 0.1664, 0.5], ["Pa", "2d", 0, 0.5, 0.5], ["Te", "4i", 0.2471, 0, 0.715], ["Te", "8j", 0.2339, 0.3374, 0.7145]]}}, "notes_on_the_results": {"notes": ["Through its 6 Te, Ce shares edges with 3 Ce and 3 Pa. Through its 6 Te, Pa shares edges with 6 Ce. That count leaves out K.", "The moments on protactinium are the spins alone, without the orbital moment, which opposes the spin and is usually as large or larger. The real moments on protactinium, and their order, may be quite different, and in many such metals they vanish.", "The magnetic order is undecided, since an order that lay near or below parallel spins in rougher runs has no final run on this structure.", "A distortion to a lower symmetry shifts atoms by up to 0.01 Å, which is averaged out in the structure that is given."]}, "run_times": {"relaxation_and_ground_state": ["The learned potential PET-MAD, first guess at the structure, which DFT may not use (12 atoms): 8 s on 4 vCPUs (Intel Xeon).", "r²SCAN+rVV10 single point (12 atoms, 3×3×3 k-mesh, spin-polarised): 12 min on 4 vCPUs (Intel Xeon).", "r²SCAN+rVV10 single point, 13 runs (spin-polarised, light settings): from 56 s (12 atoms, 96 k-points) to 26 min (24 atoms, 42 k-points) on 16 vCPUs (Intel Xeon), summing to 78 min.", "r²SCAN+rVV10 single point (24 atoms, 100 k-points, spin-polarised): 17 min on 32 vCPUs (Intel Xeon).", "r²SCAN+rVV10 relaxation, 4 runs (spin-polarised): from 7.0 min (12 atoms, 216 k-points, 2 steps) to 18 min (24 atoms, 108 k-points, 2 steps) on 16 vCPUs (Intel Xeon), summing to 56 min.", "r²SCAN+rVV10 relaxation, 5 runs (spin-polarised): from 15 min (12 atoms, 192 k-points, 2 steps) to 1.9 h (24 atoms, 108 k-points, 4 steps) on 32 vCPUs (Intel Xeon), summing to 5.4 h.", "r²SCAN+rVV10 single point, 10 runs: from 8 s (12 atoms, 84 k-points, light settings) to 3.5 min (12 atoms, 245 k-points, spin-polarised) on 16 vCPUs (Intel Xeon), summing to 17 min.", "r²SCAN+rVV10 single point, with its SCF unconverged (24 atoms, 42 k-points, spin-polarised, light settings): 8.9 min on 16 vCPUs (Intel Xeon).", "r²SCAN+rVV10 relaxation, with its SCF unconverged (12 atoms, 192 k-points, spin-polarised): 6.9 min on 16 vCPUs (Intel Xeon).", "r²SCAN+rVV10 relaxation, 6 runs (24 atoms, spin-polarised): from 2.6 min to 11 min (both of those: 108 k-points, 2 steps) on 16 vCPUs (Intel Xeon), summing to 45 min.", "r²SCAN+rVV10 single point, out of memory (24 atoms, 108 k-points, spin-polarised): 4 s on 32 vCPUs (Intel Xeon).", "r²SCAN+rVV10 single point with band energies, 3 runs (12 atoms, 245 k-points, spin-polarised): from 3.7 min (bands at 92 k-points) to 4.6 min (bands at 347 k-points) on 16 vCPUs (Intel Xeon), summing to 12 min.", "r²SCAN+rVV10 single point with density of states (12 atoms, 48 k-points, 384-point k-mesh for the density of states, spin-polarised): 88 s on 16 vCPUs (Intel Xeon).", "r²SCAN+rVV10+SOC single point with density of states (12 atoms, 48 k-points, 384-point k-mesh for the density of states): 5.9 min on 16 vCPUs (Intel Xeon).", "Together these used 245 vCPU-hours."]}}